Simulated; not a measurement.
{"series": "Hyperfine couplings: oxygen vacancies in amorphous In–Ga–Zn oxides in which Zn is 1/6 of the cations", "what_changes": "how much of the rest is Ga, in place of In, and the rate of cooling where the members' names differ in it", "about": "These values are gathered from the members' own records, and the series may have further members that aren't given here. A pair of members is compared in the methods that have both. The methods disagree on it if two put it in opposite orders, each by more than any stated margin, and it's otherwise too close to tell if one is within that margin. Signs are counted likewise. A percentage is null where the mean size is within the margin. Agreement between methods doesn't show that they're right.", "quantities": [{"quantity": "the mean over a film of the standard deviation of the whole ESR pattern at charge +1, in mT", "methods_and_checks": ["Plane-wave PAW DFT in VASP 6.6.1, with the potentials In_d, Ga_d_GW, Zn, O and H, at 450 eV, in a periodic amorphous cell of about 72 metal atoms, made self-consistent at the one k-point (¼, ¼, ¼). Each run begins with a rough one in PBEsol, which in a charged cell gives a BRMIX warning, as it starts from neutral atoms. Every run is a single point at a structure that r²SCAN relaxed in our DFT code, in a cell that a learned potential had quenched. A defect's structure is a minimum from a search about one site. It needn't be the lowest there, nor its charge the stable one. The cell has one defect for about 100 O, and a uniform background cancels any charge. Its O are matched to the perfect film's by the least movement, which also names any vacant site, and a distance from the defect is from the nearest of that site and its H. r²SCAN and LAK are meta-GGAs, and HSE06 is a screened hybrid. A hyperfine coupling, as ESR or ENDOR sees it, is between the cell's one unpaired electron and a nucleus, with the atoms at rest, scalar relativity and no spin–orbit coupling. It has an isotropic (Fermi contact) part and a dipolar one, and its principal values include both. The core's polarisation is included for O, and left out for the metals. The nuclear g-factors are 5.586 for ¹H, −0.758 for ¹⁷O, 1.231 for ¹¹⁵In, 1.344 for ⁶⁹Ga and 0.350 for ⁶⁷Zn, from PySCF's table. An atom's spin is that within its own sphere, so the atoms' spins add up to less than one, and H's small sphere holds only about 37% of a neutral H atom's. The spread is the share of the atoms over which the spin lies, by the participation ratio of their spins' sizes. The pattern's standard deviation is that in field of all the ESR lines together, resolved splittings included, from the couplings of all the cell's In, Ga and H, taken as those isotopes, over all directions, at a g of 2 and in a much greater field. It isn't one line's width, and where one nucleus gives most of it, ESR may see separate lines. In, Ga and Zn count as bonded to O within 2.65, 2.35 and 2.5 Å, and to H within 2.45, 2.2 and 2.25, and H to O within 1.3. Such a form is almost never the stable one, and many sites have none. Of about 2,100, 99% lay over the mean of the two neighbouring charges in HSE06, and a neutral H atom by 1.7 to 3.2 eV. In eight small radicals in r²SCAN, each element's largest principal values were on average within 3% of those of PySCF with all electrons. In another, whose spin lies in a p orbital of O, r²SCAN's isotropic part there was 50% too large, and HSE06's 4%. At a Zn with spin in its d shell, the core's term that is left out can exceed the isotropic coupling. In six defects' cells in r²SCAN, four k-points moved the largest isotropic coupling by at most 3%, though in three the gap closed, so a larger cell, which wasn't tried, might not hold the electron so. LAK's and HSE06's values are at r²SCAN's structure, and would differ at their own. No second code has repeated a film. Against the largest principal values at ten nuclei, of interstitial Zn in ZnSe, H in CaF₂, muonium in MgO and the radicals ZnH, GaO and InO, HSE06's median miss was 5%, with eight within 30%, which passes our bars of 15% and three quarters. r²SCAN's was 5%, and LAK's 6%. But the only Ga and In among them, in GaO and InO, were 46 and 68% too small in HSE06, 30 and 44% in r²SCAN, and 10 and 12% in LAK. We found no measured coupling of a vacancy, or in a film. Sites with no such form, which can be most of them, give no value. Two sites that lead to one form count once, and a quantity is over those that have it in all its methods. The methods share their atoms, so they can agree on a difference that is only the sample's scatter."], "members": [{"member": "In:Ga:Zn = 5:0:1, cooled at 30 K/ps", "note": "Over 10 values, with a standard error of about 29.1. In 8, the form is shallow in r²SCAN, and may ionise in a larger cell. In 1, the form is a separate and much higher structure.", "r²SCAN": 295.1, "LAK": 307.8, "HSE06": 326.0}, {"member": "In:Ga:Zn = 4:1:1, cooled at 10 K/ps", "note": "Over 12 values, with a standard error of about 47.8. In 9, the form is shallow in r²SCAN, and may ionise in a larger cell. In 1, the form lies over another that a wider search found at its site. In 1, the form relaxes to another structure in HSE06.", "r²SCAN": 232.6, "LAK": 236.6, "HSE06": 250.2}, {"member": "In:Ga:Zn = 3:2:1, cooled at 10 K/ps", "note": "Over 17 values, with a standard error of about 32.1. In 1, the form lies over another that a wider search found at its site. In 11, the form is shallow in r²SCAN, and may ionise in a larger cell.", "r²SCAN": 186.1, "LAK": 192.2, "HSE06": 204.2}, {"member": "In:Ga:Zn = 2:3:1, cooled at 10 K/ps", "note": "Over 28 values, with a standard error of about 38.6. In 9, the form is shallow in r²SCAN, and may ionise in a larger cell. In 1, the form relaxes to another structure in HSE06. In 4, the form lies over another that a wider search found at its site.", "r²SCAN": 217.7, "LAK": 220.3, "HSE06": 231.6}, {"member": "In:Ga:Zn = 1:4:1, cooled at 10 K/ps", "note": "Over 32 values, with a standard error of about 33.2. In 5, the form lies over another that a wider search found at its site. In 3, the form is shallow in r²SCAN, and may ionise in a larger cell.", "r²SCAN": 159.9, "LAK": 160.5, "HSE06": 166.2}, {"member": "In:Ga:Zn = 0:5:1, cooled at 10 K/ps", "note": "Over 32 values, with a standard error of about 6.5. In 3, the form is shallow in r²SCAN, and may ionise in a larger cell. In 1, the form relaxes to another structure in HSE06.", "r²SCAN": 96.4, "LAK": 99.1, "HSE06": 98.8}], "agreement": {"margin": 67.6, "all methods": {"on_each_member's_sign": {"agree": 6, "disagree": 0}, "on_each_pair's_order": {"agree": 8, "disagree": 0, "too_close_to_tell": 7}}, "LAK against r²SCAN": {"on_each_member's_sign": {"agree": 6, "disagree": 0}, "on_each_pair's_order": {"agree": 8, "disagree": 0, "too_close_to_tell": 7}, "mean_difference": 4.78, "mean_absolute_difference_as_percent_of_the_mean_size": 2.4, "mean_absolute_difference_in_changes_between_members_as_percent_of_their_mean_size": 5.8}, "HSE06 against r²SCAN": {"on_each_member's_sign": {"agree": 6, "disagree": 0}, "on_each_pair's_order": {"agree": 8, "disagree": 0, "too_close_to_tell": 7}, "mean_difference": 14.9, "mean_absolute_difference_as_percent_of_the_mean_size": 7.5, "mean_absolute_difference_in_changes_between_members_as_percent_of_their_mean_size": 14.6}}}, {"quantity": "the mean over a film of ¹¹⁵In's isotropic coupling at the metal with the most spin at charge +1, in MHz", "methods_and_checks": ["Plane-wave PAW DFT in VASP 6.6.1, with the potentials In_d, Ga_d_GW, Zn, O and H, at 450 eV, in a periodic amorphous cell of about 72 metal atoms, made self-consistent at the one k-point (¼, ¼, ¼). Each run begins with a rough one in PBEsol, which in a charged cell gives a BRMIX warning, as it starts from neutral atoms. Every run is a single point at a structure that r²SCAN relaxed in our DFT code, in a cell that a learned potential had quenched. A defect's structure is a minimum from a search about one site. It needn't be the lowest there, nor its charge the stable one. The cell has one defect for about 100 O, and a uniform background cancels any charge. Its O are matched to the perfect film's by the least movement, which also names any vacant site, and a distance from the defect is from the nearest of that site and its H. r²SCAN and LAK are meta-GGAs, and HSE06 is a screened hybrid. A hyperfine coupling, as ESR or ENDOR sees it, is between the cell's one unpaired electron and a nucleus, with the atoms at rest, scalar relativity and no spin–orbit coupling. It has an isotropic (Fermi contact) part and a dipolar one, and its principal values include both. The core's polarisation is included for O, and left out for the metals. The nuclear g-factors are 5.586 for ¹H, −0.758 for ¹⁷O, 1.231 for ¹¹⁵In, 1.344 for ⁶⁹Ga and 0.350 for ⁶⁷Zn, from PySCF's table. An atom's spin is that within its own sphere, so the atoms' spins add up to less than one, and H's small sphere holds only about 37% of a neutral H atom's. The spread is the share of the atoms over which the spin lies, by the participation ratio of their spins' sizes. The pattern's standard deviation is that in field of all the ESR lines together, resolved splittings included, from the couplings of all the cell's In, Ga and H, taken as those isotopes, over all directions, at a g of 2 and in a much greater field. It isn't one line's width, and where one nucleus gives most of it, ESR may see separate lines. In, Ga and Zn count as bonded to O within 2.65, 2.35 and 2.5 Å, and to H within 2.45, 2.2 and 2.25, and H to O within 1.3. Such a form is almost never the stable one, and many sites have none. Of about 2,100, 99% lay over the mean of the two neighbouring charges in HSE06, and a neutral H atom by 1.7 to 3.2 eV. In eight small radicals in r²SCAN, each element's largest principal values were on average within 3% of those of PySCF with all electrons. In another, whose spin lies in a p orbital of O, r²SCAN's isotropic part there was 50% too large, and HSE06's 4%. At a Zn with spin in its d shell, the core's term that is left out can exceed the isotropic coupling. In six defects' cells in r²SCAN, four k-points moved the largest isotropic coupling by at most 3%, though in three the gap closed, so a larger cell, which wasn't tried, might not hold the electron so. LAK's and HSE06's values are at r²SCAN's structure, and would differ at their own. No second code has repeated a film. Against the largest principal values at ten nuclei, of interstitial Zn in ZnSe, H in CaF₂, muonium in MgO and the radicals ZnH, GaO and InO, HSE06's median miss was 5%, with eight within 30%, which passes our bars of 15% and three quarters. r²SCAN's was 5%, and LAK's 6%. But the only Ga and In among them, in GaO and InO, were 46 and 68% too small in HSE06, 30 and 44% in r²SCAN, and 10 and 12% in LAK. We found no measured coupling of a vacancy, or in a film. Sites with no such form, which can be most of them, give no value. Two sites that lead to one form count once, and a quantity is over those that have it in all its methods. The methods share their atoms, so they can agree on a difference that is only the sample's scatter."], "members": [{"member": "In:Ga:Zn = 5:0:1, cooled at 30 K/ps", "note": "Over 10 values, with a standard error of about 305. In 8, the form is shallow in r²SCAN, and may ionise in a larger cell. In 1, the form is a separate and much higher structure.", "r²SCAN": 2806.0, "LAK": 2946.0, "HSE06": 3107.0}, {"member": "In:Ga:Zn = 4:1:1, cooled at 10 K/ps", "note": "Over 9 values, with a standard error of about 524. In 7, the form is shallow in r²SCAN, and may ionise in a larger cell.", "r²SCAN": 2587.0, "LAK": 2669.0, "HSE06": 2803.0}, {"member": "In:Ga:Zn = 3:2:1, cooled at 10 K/ps", "note": "Over 8 values, with a standard error of about 333. In 7, the form is shallow in r²SCAN, and may ionise in a larger cell.", "r²SCAN": 2802.0, "LAK": 2960.0, "HSE06": 3153.0}, {"member": "In:Ga:Zn = 2:3:1, cooled at 10 K/ps", "note": "Over 9 values, with a standard error of about 606. In 4, the form is shallow in r²SCAN, and may ionise in a larger cell. In 1, the form lies over another that a wider search found at its site.", "r²SCAN": 4418.0, "LAK": 4546.0, "HSE06": 4755.0}, {"member": "In:Ga:Zn = 1:4:1, cooled at 10 K/ps", "note": "Over 5 values, with a standard error of about 1173. In 1, the form lies over another that a wider search found at its site.", "r²SCAN": 4968.0, "LAK": 5022.0, "HSE06": 5243.0}], "agreement": {"margin": 1659.0, "all methods": {"on_each_member's_sign": {"agree": 5, "disagree": 0}, "on_each_pair's_order": {"agree": 4, "disagree": 0, "too_close_to_tell": 6}}, "LAK against r²SCAN": {"on_each_member's_sign": {"agree": 5, "disagree": 0}, "on_each_pair's_order": {"agree": 4, "disagree": 0, "too_close_to_tell": 6}, "mean_difference": 112.0, "mean_absolute_difference_as_percent_of_the_mean_size": 3.2, "mean_absolute_difference_in_changes_between_members_as_percent_of_their_mean_size": null}, "HSE06 against r²SCAN": {"on_each_member's_sign": {"agree": 5, "disagree": 0}, "on_each_pair's_order": {"agree": 4, "disagree": 0, "too_close_to_tell": 6}, "mean_difference": 296.0, "mean_absolute_difference_as_percent_of_the_mean_size": 8.4, "mean_absolute_difference_in_changes_between_members_as_percent_of_their_mean_size": null}}}, {"quantity": "the mean over a film of ⁶⁹Ga's isotropic coupling at the metal with the most spin at charge +1, in MHz", "methods_and_checks": ["Plane-wave PAW DFT in VASP 6.6.1, with the potentials In_d, Ga_d_GW, Zn, O and H, at 450 eV, in a periodic amorphous cell of about 72 metal atoms, made self-consistent at the one k-point (¼, ¼, ¼). Each run begins with a rough one in PBEsol, which in a charged cell gives a BRMIX warning, as it starts from neutral atoms. Every run is a single point at a structure that r²SCAN relaxed in our DFT code, in a cell that a learned potential had quenched. A defect's structure is a minimum from a search about one site. It needn't be the lowest there, nor its charge the stable one. The cell has one defect for about 100 O, and a uniform background cancels any charge. Its O are matched to the perfect film's by the least movement, which also names any vacant site, and a distance from the defect is from the nearest of that site and its H. r²SCAN and LAK are meta-GGAs, and HSE06 is a screened hybrid. A hyperfine coupling, as ESR or ENDOR sees it, is between the cell's one unpaired electron and a nucleus, with the atoms at rest, scalar relativity and no spin–orbit coupling. It has an isotropic (Fermi contact) part and a dipolar one, and its principal values include both. The core's polarisation is included for O, and left out for the metals. The nuclear g-factors are 5.586 for ¹H, −0.758 for ¹⁷O, 1.231 for ¹¹⁵In, 1.344 for ⁶⁹Ga and 0.350 for ⁶⁷Zn, from PySCF's table. An atom's spin is that within its own sphere, so the atoms' spins add up to less than one, and H's small sphere holds only about 37% of a neutral H atom's. The spread is the share of the atoms over which the spin lies, by the participation ratio of their spins' sizes. The pattern's standard deviation is that in field of all the ESR lines together, resolved splittings included, from the couplings of all the cell's In, Ga and H, taken as those isotopes, over all directions, at a g of 2 and in a much greater field. It isn't one line's width, and where one nucleus gives most of it, ESR may see separate lines. In, Ga and Zn count as bonded to O within 2.65, 2.35 and 2.5 Å, and to H within 2.45, 2.2 and 2.25, and H to O within 1.3. Such a form is almost never the stable one, and many sites have none. Of about 2,100, 99% lay over the mean of the two neighbouring charges in HSE06, and a neutral H atom by 1.7 to 3.2 eV. In eight small radicals in r²SCAN, each element's largest principal values were on average within 3% of those of PySCF with all electrons. In another, whose spin lies in a p orbital of O, r²SCAN's isotropic part there was 50% too large, and HSE06's 4%. At a Zn with spin in its d shell, the core's term that is left out can exceed the isotropic coupling. In six defects' cells in r²SCAN, four k-points moved the largest isotropic coupling by at most 3%, though in three the gap closed, so a larger cell, which wasn't tried, might not hold the electron so. LAK's and HSE06's values are at r²SCAN's structure, and would differ at their own. No second code has repeated a film. Against the largest principal values at ten nuclei, of interstitial Zn in ZnSe, H in CaF₂, muonium in MgO and the radicals ZnH, GaO and InO, HSE06's median miss was 5%, with eight within 30%, which passes our bars of 15% and three quarters. r²SCAN's was 5%, and LAK's 6%. But the only Ga and In among them, in GaO and InO, were 46 and 68% too small in HSE06, 30 and 44% in r²SCAN, and 10 and 12% in LAK. We found no measured coupling of a vacancy, or in a film. Sites with no such form, which can be most of them, give no value. Two sites that lead to one form count once, and a quantity is over those that have it in all its methods. The methods share their atoms, so they can agree on a difference that is only the sample's scatter."], "members": [{"member": "In:Ga:Zn = 3:2:1, cooled at 10 K/ps", "note": "Over 9 values, with a standard error of about 267. In 1, the form lies over another that a wider search found at its site. In 4, the form is shallow in r²SCAN, and may ionise in a larger cell.", "r²SCAN": 1677.0, "LAK": 1749.0, "HSE06": 1733.0}, {"member": "In:Ga:Zn = 2:3:1, cooled at 10 K/ps", "note": "Over 18 values, with a standard error of about 152. In 5, the form is shallow in r²SCAN, and may ionise in a larger cell. In 3, the form lies over another that a wider search found at its site.", "r²SCAN": 1831.0, "LAK": 1906.0, "HSE06": 1866.0}, {"member": "In:Ga:Zn = 1:4:1, cooled at 10 K/ps", "note": "Over 26 values, with a standard error of about 144. In 3, the form is shallow in r²SCAN, and may ionise in a larger cell. In 3, the form lies over another that a wider search found at its site.", "r²SCAN": 1962.0, "LAK": 2018.0, "HSE06": 1996.0}, {"member": "In:Ga:Zn = 0:5:1, cooled at 10 K/ps", "note": "Over 32 values, with a standard error of about 178. In 3, the form is shallow in r²SCAN, and may ionise in a larger cell. In 1, the form relaxes to another structure in HSE06.", "r²SCAN": 2329.0, "LAK": 2402.0, "HSE06": 2392.0}], "agreement": {"margin": 378.0, "all methods": {"on_each_member's_sign": {"agree": 4, "disagree": 0}, "on_each_pair's_order": {"agree": 2, "disagree": 0, "too_close_to_tell": 4}}, "LAK against r²SCAN": {"on_each_member's_sign": {"agree": 4, "disagree": 0}, "on_each_pair's_order": {"agree": 2, "disagree": 0, "too_close_to_tell": 4}, "mean_difference": 69.0, "mean_absolute_difference_as_percent_of_the_mean_size": 3.5, "mean_absolute_difference_in_changes_between_members_as_percent_of_their_mean_size": null}, "HSE06 against r²SCAN": {"on_each_member's_sign": {"agree": 4, "disagree": 0}, "on_each_pair's_order": {"agree": 2, "disagree": 0, "too_close_to_tell": 4}, "mean_difference": 47.0, "mean_absolute_difference_as_percent_of_the_mean_size": 2.4, "mean_absolute_difference_in_changes_between_members_as_percent_of_their_mean_size": null}}}]}